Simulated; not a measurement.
{"formula": "C4H4CdN10", "space_group": "Pbcn", "property": "spin–orbit splittings at the band edges", "method": {"name": "r²SCAN with spin–orbit coupling", "program": "dft", "known_error": "In our tests on 11 semiconductors with no atom heavier than tellurium, r²SCAN's split-off energies were typically 5% under the measured ones (in Carrier and Wei, arXiv:cond-mat/0403409), while its gaps are usually too narrow, and its spin splittings have had only one test against measurement (Sakano et al., arXiv:1205.3005)."}, "notes": ["The bands, and so the gap, were made self-consistent with spin–orbit coupling, with no atom moved.", "The crystal has an inversion, which with time reversal keeps every level twofold, so no band's spins are split.", "The remaining notes are on the crystal's structure and ground state.", "The gap in r²SCAN+rVV10 is typically 20 to 30% too narrow, by our tests."], "values": {"r²SCAN_gap_without_the_coupling_eV": 1.21, "r²SCAN_gap_with_the_coupling_eV": 1.21, "valence_top_at": "Γ", "conduction_bottom_at": "Γ", "valence_spin_splitting_meV": 0, "valence_spin_splitting_coefficient_α_eV_Å": 0, "conduction_spin_splitting_meV": 0, "conduction_spin_splitting_coefficient_α_eV_Å": 0}, "structure": {"cell": {"a": 7.619, "b": 11.062, "c": 9.328}, "sites": [["Cd", "4c", 0, 0.138, 0.25], ["C", "8d", 0.1346, 0.0946, 0.5992], ["C", "8d", 0.2125, 0.3927, 0.2852], ["N", "8d", 0.0269, 0.0549, 0.4927], ["N", "8d", 0.1219, 0.4149, 0.407], ["N", "8d", 0.1931, 0.027, 0.7111], ["N", "8d", 0.1903, 0.2092, 0.6018], ["N", "8d", 0.2116, 0.2819, 0.2214], ["H", "8d", 0.126, 0.3459, 0.4808], ["H", "8d", 0.1427, 0.4973, 0.4501]], "relaxed_in": "r²SCAN+rVV10", "starting_structure": "a measured one from the Crystallography Open Database"}, "ground_state": {"method": "r²SCAN+rVV10", "program": "dft", "energy_above_hull_meV_per_atom": 155, "magnetic_order": "none"}, "notes_on_the_results": {"notes": ["Without the coupling, neither edge is a threefold level that lies clear of the other bands, so no split-off energy is given."]}, "run_times": {"this_property": ["r²SCAN single point, 2 runs (76 atoms): 9 s (18 k-points) and 16 s (54 k-points) on 16 vCPUs (AMD EPYC).", "r²SCAN single point with band energies, 2 runs (76 atoms, 18 k-points): 13 s (bands at 4 k-points) and 29 s (bands at 47 k-points) on 16 vCPUs (AMD EPYC).", "r²SCAN+SOC single point with band energies (76 atoms, 18 k-points, with a search for the band edges over many further k-points): 52 s on 16 vCPUs (AMD EPYC).", "Together these used 32 vCPU-minutes."]}}